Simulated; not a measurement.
{"formula": "YZnGe", "space_group": "P6_3/mmc", "property": "surface energy and work function", "of": {"face": "(1 0 -1 0)", "termination": "0.5 Y (out of 2 Y), with Zn (out of ZnGe) at 1.21 Å, Ge (out of ZnGe) at 2.42 Å, 1.5 Y (out of 2 Y) at 3.63 Å and ZnGe at 4.84 Å beneath it as cut"}, "method": {"name": "r²SCAN on a slab", "program": "dft", "known_error": "In our r²SCAN tests, work functions were 0.2 eV too low on average and up to 0.7 (37 faces of 16 crystals), and five elements' mean surface energies within 21% of measurement; compounds' are untested."}, "notes": ["The surface stress is rough: in our test on one face of a metal, it went from 0.8 to 1.9 N/m with the mesh and the thickness.", "The cut isn't flat, but goes round some atoms.", "The cut breaks 18.0 Y–Ge (3.03 to 3.24 Å), 18.0 Y–Zn (2.93 to 3.36 Å) and 6.0 Zn–Ge (2.47 Å) bonds per nm², for the two new faces together.", "The slab is bare and stoichiometric. A learned potential (PET-OMat) chose its cut and starting positions, from which r²SCAN relaxed it, with its middle held. A reconstruction may have been missed, and no other thickness was tried."], "caution": "The crystal's structure or ground state is in some doubt; see the notes after the results.", "values": {"surface_energy_J_per_m2": 1.58, "work_function_eV": 3.2, "tensile_surface_stress_averaged_over_directions_N_per_m": 1.0, "outer_atoms_move_out_from_slab_middle_A": {"Y": -0.27}}, "structure": {"cell": {"a": 4.189, "c": 15.889}, "sites": [["Y", "2a", 0, 0, 0], ["Y", "2b", 0, 0, 0.25], ["Zn", "4f", "1/3", "2/3", 0.1464], ["Ge", "4f", "1/3", "2/3", 0.6146]], "relaxed_in": "r²SCAN", "starting_structure": "a calculated one from the Materials Project", "slab": {"atoms": 36, "thickness_A": 10.9, "surface_cell": {"a": 4.19, "b": 15.89, "gamma": 90.0}}}, "ground_state": {"method": "r²SCAN", "program": "dft", "energy_above_hull_meV_per_atom": 0, "magnetic_order": "none"}, "notes_on_the_results": {"notes": ["Another cut of this face gives 1.57 J/m².", "The remaining notes are on the crystal's structure and ground state.", "Learned potentials relaxed some other structures of this formula and put them higher, and DFT didn't calculate them, so one may still be lower."]}, "run_times": {"this_property": ["The learned potential PET-OMat, first guess at the structure, which DFT may not use (12 atoms): 8 s on 4 vCPUs (AMD EPYC).", "The learned potential PET-OMat, screening and relaxations of candidate slabs, 3 runs (at most 112 atoms): from 41 s (1 face) to 3.8 min (14 faces) on 16 vCPUs, summing to 5.9 min.", "r²SCAN relaxation in a fixed cell (48 atoms, 18 k-points, cell with vacuum, 6 steps): 88 s on 16 vCPUs (AMD EPYC).", "r²SCAN single point, 3 runs: from 14 s (12 atoms, 845 k-points) to 6.6 min (48 atoms, 39 k-points, cell with vacuum) on 4 vCPUs (Intel Xeon), summing to 9.5 min.", "r²SCAN relaxation in a fixed cell, 4 runs (cell with vacuum): from 36 s (12 atoms, 81 k-points, 4 steps) to 2.0 min (36 atoms, 27 k-points, 8 steps) on 16 vCPUs (Intel Xeon), summing to 5.3 min.", "r²SCAN single point (12 atoms, 169 k-points, cell with vacuum): 43 s on 4 vCPUs (Intel Xeon).", "r²SCAN single point, 5 runs: from 23 s (24 atoms, 520 k-points) to 1.8 min (36 atoms, 52 k-points, cell with vacuum) on 16 vCPUs, summing to 5.0 min.", "Together these used 5.4 vCPU-hours.", "These runs were for 5 cuts of its faces together."]}}